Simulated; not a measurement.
{"formula": "Y2Au2Sn", "space_group": "P4_2/mnm", "property": "Mössbauer parameters", "of": {"nucleus": "119Sn"}, "method": {"name": "r²SCAN", "program": "dft", "known_error": "In our tests its isomer shifts missed 27 measured ones by 0.12 mm/s on average, and its splittings were typically a quarter off, and too large for tin(II)."}, "notes": ["The parameters are for atoms at rest. Velocities are for the γ ray of 23.87 keV. The splitting has the sign of eQVzz, for the excited level's tabulated quadrupole moment Q of −132 mb (Stone, IAEA, INDC(NDS)-0833, 2021).", "The isomer shift is against CaSnO₃ or SnO₂, from the density at the nucleus by a straight line that is fitted to the measured shifts of 27 sites. How well it ranks similar crystals hasn't been tested.", "Spin–orbit coupling is left out, which can move the gradients at and beside Au and Sn. In our tests it moved some heavy elements' by next to nothing, and Bi's in Bi₂Se₃ by over half."], "caution": "The crystal's structure or ground state is in some doubt; see the notes after the results.", "structure": {"cell": {"a": 7.863, "c": 7.554}, "sites": [["Y", "4f", 0.1611, 0.1611, 0], ["Y", "4g", 0.3192, 0.6808, 0], ["Au", "8j", 0.3729, 0.3729, 0.2285], ["Sn", "4d", 0, 0.5, 0.25]], "relaxed_in": "r²SCAN", "starting_structure": "a calculated one from the Materials Project"}, "values": {"sites": {"Sn": {"isomer_shift_mm_per_s": 1.97, "quadrupole_splitting_mm_per_s": -0.3, "Vzz_1e21_V_per_m2": 3.56, "asymmetry": 0, "Vzz_axis": "along c"}}}, "ground_state": {"method": "r²SCAN", "program": "dft", "energy_above_hull_meV_per_atom": 40, "magnetic_order": "none"}, "notes_on_the_results": {"notes": ["By Löwdin's projections, Sn's valence shell holds 1.50 s and 3.08 p electrons, of which the p orbital along the axis of Vzz holds 0.96 electrons, and the two across it 1.06 each on average. These counts move charge from anions to cations, so they compare only between sites with like neighbours, and to about 0.03 electron. In our tests an imbalance of under 0.2 electron followed the gradient poorly. In a few test crystals an s electron was worth about +3.6 mm/s of shift, and a p electron −0.4.", "The remaining notes are on the crystal's structure and ground state.", "Learned potentials relaxed some other structures of this formula and put them higher, and DFT didn't calculate them, so one may still be lower."]}, "run_times": {"this_property": ["r²SCAN single point with electric field gradients, 2 runs (20 atoms): 14 s (200 k-points) and 22 s (384 k-points) on 16 vCPUs (AMD EPYC).", "r²SCAN single point (20 atoms, 200 k-points): 18 s on 16 vCPUs (AMD EPYC).", "Together these used 14 vCPU-minutes."]}}